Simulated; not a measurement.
{"formula": "MgZnSnF6", "space_group": "P312", "property": "Seebeck coefficient against doping and temperature", "of": {"carriers": "electrons"}, "method": {"name": "Boltzmann equation at a constant relaxation time, on r²SCAN's bands with spin–orbit coupling", "program": "The DFT code and BoltzTraP2 26.3.1", "known_error": "In our only tests with gaps over 1 eV in r²SCAN, on three oxides and TiCoSb, whose gaps reach 2.2 eV, it fell short of all 14 measured coefficients, typically by a third."}, "notes": ["BoltzTraP2 interpolated the bands from 93 k-points that symmetry leaves distinct, and misses further points near the edges by about 1 meV.", "Each mass is that of one parabolic band with as many electrons and the same conductivity or Seebeck coefficient.", "The values without an axis are for grains of all orientations side by side.", "While one sign of carrier conducts, the coefficient depends on how the relaxation time changes with energy, and not on its length. The second set of values has scattering in proportion to the density of states, which in doped crystals missed measurements by more, nearly always falling short, and sometimes had the wrong sign.", "Doping only moves the Fermi level in the static crystal's bands, which is crude at 10²¹ per cm³. Phonon drag and polarons are left out, and whether the crystal can be so doped or so heated isn't calculated.", "The remaining notes are on the crystal's structure and ground state.", "The gap of a halide in r²SCAN is typically 25 to 35% too narrow, by our tests."], "values": {"net_doping_per_cm3": [1e+18, 1e+19, 1e+20, 1e+21], "seebeck_coefficient_microvolt_per_K": {"300 K": [-436, -242, -85, -54], "600 K": [-532, -336, -160, -92], "900 K": [-610, -414, -232, -123]}, "seebeck_coefficient_with_scattering_by_density_of_states_microvolt_per_K": {"300 K": [-386, -197, -55, 28], "600 K": [-474, -278, -101, 27], "900 K": [-526, -329, -141, 3]}, "seebeck_coefficient_by_axis_microvolt_per_K": {"a": {"300 K": [-436, -243, -86, -52], "600 K": [-532, -336, -160, -89], "900 K": [-609, -412, -230, -117]}, "c": {"300 K": [-435, -242, -85, -57], "600 K": [-532, -336, -161, -99], "900 K": [-613, -416, -236, -132]}}, "conductivity_over_relaxation_time_1e18_per_ohm_m_s": {"300 K": [0.043, 0.43, 4.1, 30], "600 K": [0.041, 0.41, 3.9, 28], "900 K": [0.037, 0.37, 3.5, 26]}, "conductivity_over_relaxation_time_by_axis_1e18_per_ohm_m_s": {"a": {"300 K": [0.041, 0.41, 3.9, 29], "600 K": [0.039, 0.39, 3.7, 27], "900 K": [0.035, 0.35, 3.3, 24]}, "c": {"300 K": [0.047, 0.47, 4.4, 33], "600 K": [0.044, 0.44, 4.2, 31], "900 K": [0.04, 0.4, 3.8, 29]}}, "fermi_level_above_the_conduction_band_bottom_eV": {"300 K": [-0.07, 0.0, 0.11, 0.38], "600 K": [-0.19, -0.06, 0.09, 0.35], "900 K": [-0.34, -0.16, 0.04, 0.32]}, "conductivity_mass_in_electron_masses": {"300 K": [0.65, 0.66, 0.69, 0.93], "600 K": [0.69, 0.69, 0.72, 1.0], "900 K": [0.77, 0.77, 0.81, 1.1]}, "seebeck_mass_in_electron_masses": {"300 K": [0.64, 0.64, 0.65, 1.8], "600 K": [0.67, 0.68, 0.73, 1.6], "900 K": [0.82, 0.83, 0.91, 1.5]}, "highest_power_factor_over_relaxation_time_1e10_W_per_m_K2_s": {"300 K": 8.8, "600 K": 24, "900 K": 39}, "doping_at_that_power_factor_per_cm3": {"300 K": 1e+21, "600 K": 1e+21, "900 K": 1e+21}, "seebeck_coefficient_at_that_power_factor_microvolt_per_K": {"300 K": -54, "600 K": -92, "900 K": -123}, "with_a_coefficient_of_at_least_100_microvolt_per_K": {"highest_power_factor_over_relaxation_time_1e10_W_per_m_K2_s": {"300 K": 3.3, "600 K": 20}, "doping_at_that_power_factor_per_cm3": {"300 K": 4e+19, "600 K": 6e+20}, "seebeck_coefficient_at_that_power_factor_microvolt_per_K": {"300 K": -137, "600 K": -100}}, "gap_of_these_bands_eV": 4.02}, "structure": {"cell": {"a": 5.294, "c": 5.104}, "sites": [["Mg", "1a", 0, 0, 0], ["Zn", "1c", "1/3", "2/3", 0], ["Sn", "1f", "2/3", "1/3", 0.5], ["F", "6l", 0.0284, 0.3273, 0.2137]], "relaxed_in": "r²SCAN", "starting_structure": "a calculated one from the Alexandria database"}, "ground_state": {"method": "r²SCAN", "program": "dft", "energy_above_hull_meV_per_atom": 58, "magnetic_order": "none"}, "notes_on_the_results": {"notes": ["The bands have a gap of 4.02 eV, against a gap of 4.05 eV without spin–orbit coupling.", "Within 0.3 eV of their bottom, the conduction bands have minima at A (one valley). Valleys with a barrier of under 15 meV between them count as one.", "The highest power factor is sought among the dopings of 10¹⁷ to 10²¹ per cm³ that give the coefficient the carriers' own sign, and leave the Fermi level within 0.5 eV of the gap. At 300, 600 and 900 K it is still rising at one of those limits. At 300 and 600 K its coefficient is under 100 μV/K in size, so the carriers' own conduction of heat would leave a poor thermoelectric."]}, "run_times": {"this_property": ["r²SCAN+SOC single point with band energies, 2 runs (9 atoms, 81 k-points): 11 s (bands at 52 k-points) and 12 s (bands at 81 k-points) on 16 vCPUs (AMD EPYC).", "BoltzTraP2, band interpolation and Boltzmann transport (9 atoms, 6 bands, 93 irreducible k-points): 5 s on 4 vCPUs (AMD EPYC).", "BoltzTraP2, band interpolation and search for valleys (9 atoms, 6 bands, 93 irreducible k-points): 3 s on 4 vCPUs (AMD EPYC).", "Together these used 6.7 vCPU-minutes."]}}